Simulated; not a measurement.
{"formula": "Cs2SeI2Br4", "space_group": "I4/mmm", "property": "band gap", "method": {"name": "HSE06, without phonons or spin–orbit coupling, but for the values that name the coupling", "program": "dft", "known_error": "In our tests on 27 semiconductors to which it gave under 1 eV, HSE06 missed the measured gap by 0.2 eV on average."}, "notes": ["The change that spin–orbit coupling makes to the gap is from HSE06 made self-consistent with it.", "Coordinates of k are in the reciprocal axes of the conventional cell."], "values": {"band_gap_eV": 0.95, "gap_type": "direct", "valence_top_at": "zone-boundary point k = (0.5, 0, 0.5)", "conduction_bottom_at": "zone-boundary point k = (0.5, 0, 0.5)", "least_direct_gap_eV": 0.95, "band_gap_with_spin_orbit_eV": 0.95, "gap_type_with_spin_orbit": "indirect", "least_direct_gap_with_spin_orbit_eV": 0.99}, "structure": {"cell": {"a": 8.549, "c": 9.01}, "sites": [["Cs", "4d", 0, 0.5, 0.25], ["Se", "2a", 0, 0, 0], ["I", "4e", 0, 0, 0.3377], ["Br", "8h", 0.2138, 0.2138, 0]], "relaxed_in": "r²SCAN+rVV10", "starting_structure": "a calculated one from the Alexandria database"}, "ground_state": {"method": "r²SCAN+rVV10", "program": "dft", "energy_above_hull_meV_per_atom": 15, "band_gap_eV": 0.62, "band_gap_with_spin_orbit_eV": 0.61, "magnetic_order": "none"}, "notes_on_the_results": {"notes": ["The conduction bands are as low at a point near k = (0.1, 0.04, 0.5), to within 0.01 eV."]}, "run_times": {"this_property": ["HSE06 single point with band energies, 2 runs (9 atoms): 14 s (16 k-points, bands at 2 k-points) and 70 s (75 k-points, bands at 5 k-points) on 16 vCPUs (Intel Xeon).", "HSE06+SOC single point with band energies (9 atoms, 16 k-points, bands at 2 k-points): 2.6 min on 16 vCPUs (Intel Xeon).", "Together these used 65 vCPU-minutes."]}}